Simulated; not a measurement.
{"material": "amorphous Ti₀.₇Ge₀.₃O₂ on InGaP₂", "family": "amorphous insulators on silicon, germanium and other cubic channels", "design": {"channel": "InGaP2", "host": "Ti", "guest": "Ge", "share": 0.3, "nitrogen": 0}, "what": "one periodic stack of amorphous Ti₀.₇Ge₀.₃O₂ and InGaP₂(001), with two interfaces", "formula": "Ga24In24Ti32Ge14O104P40", "method": "A stack is periodic, with two abrupt interfaces on InGaP₂(001), and has no native oxide, interlayer, hydrogen or fixed charge. Both of the channel's faces end in Ga and In. The insulator has just enough extra anions to take the electrons of the faces' cut bonds. The channel is an unstrained, ordered cell of eight atoms, and not a random alloy. The insulator was melted and quenched between the faces by the learned potential PET-MAD, with every mass set to 25 u, under restraints that keep the channel whole, its back bonds free of anions, the anions apart and the film unpolarised. Then r²SCAN relaxed it for up to about eight steps at one k-point, with the channel's inner planes held, and lined up the two sides by the potentials at their atoms. The insulator's edges are medians over 6 cells of the glass alone, which PET-MAD quenched and r²SCAN relaxed. They are from PBE0 with 1/ε∞ of exact exchange, in one snapshot of PET-MAD's zero-point and 300 K vibrations. The channel's edges are HSE06's at r²SCAN's lattice, with the valence edge raised as spin–orbit coupling raises r²SCAN's. The code is our DFT code, but for the channel's lattice and spin–orbit shift and the glass's ε∞, which are VASP's.", "check_against_measurements": {"summary": "This method failed its check, against internal photoemission from one group on 12 channels and photoemission from seven groups on silicon. Between channels, a change in the insulator's conduction edge over the channel's valence edge was 0.68 eV off (root mean square), where 0.5 was allowed and predicting no change gives 0.70. A change of insulator was 0.69 eV off for electrons, against 0.64, and 0.87 for holes, against 0.92. Without silica, both were about twice as far off as predicting no change. Against internal photoemission, the conduction edges of insulators other than silica lay 0.5 eV too low on silicon, on average, and 0.5 eV too high on germanium. Barriers for holes were 0.7 eV too high on average, and Al₂O₃'s and HfO₂'s on silicon 0.9 to 2.3 eV too high. Nine of the alloy channels weren't compared, SiGe among them. The channel's gap, which the barrier for electrons subtracts, is unchecked, as are the density, the permittivity and the bonds.", "properties": {}}, "caveats": ["The potential feels no long-range field, and it sets where the ions near the interface end up, and so the interface's dipole. Melting eight pairs again in r²SCAN moved their mean barriers by up to 0.7 eV, and the standard errors leave that out.", "A stack has a gap if r²SCAN gives it over 0.3 eV at its one k-point. The others are averaged in, and the mean is unsound if they are the majority.", "By our own rule, a cell is partly crystallised if its cations' strongest Bragg peak is over half a perfect crystal's. Glassy ones have 0.15 to 0.4 of it, and some lie between.", "The hybrid's gaps of these glasses can miss those of real films by about 2 eV either way. Silica's is 9.9 eV against a measured 8.9 (Afanas'ev and Stesmans, 2000)."], "this_stack": {"electron_barrier_ev": 1.246, "hole_barrier_ev": 2.567, "r2scan_gap_at_one_k_point_ev": 0.061}, "mean_of_all_stacks": {"electron_barrier_ev": 1.131, "hole_barrier_ev": 2.682, "percent_with_a_gap": 70.0}, "partly_crystallised": false, "strongest_bragg_peak_of_the_cations": 0.273, "mean_atom_of_the_channel_faces": {"bonds_to_insulator_anions": 2.5, "bonds_to_insulator_cations": 0.25, "bonds_along_the_face": 0.0, "share_with_under_four_bonds": 0.0}, "largest_force_left_ev_angstrom": 0.063, "quench_ps": 13.8, "structure_from_learned_potential": {"lattice_angstrom": [[11.355, 0.0, 0.0], [0.0, 11.355, 0.0], [0.0, 0.0, 34.839]], "sites_fractional": [["Ga", 0.0208, 0.9877, 0.4058], ["In", 0.2791, 0.2789, 0.4082], ["Ga", 0.0136, 0.5036, 0.4062], ["In", 0.236, 0.6985, 0.4078], ["Ga", 0.4971, 0.0055, 0.4016], ["In", 0.7373, 0.227, 0.4136], ["Ga", 0.5091, 0.5148, 0.4068], ["In", 0.7416, 0.7557, 0.4175], ["P", 0.1157, 0.3699, 0.3653], ["P", 0.3836, 0.1358, 0.3646], ["P", 0.1206, 0.8552, 0.3658], ["P", 0.3891, 0.6242, 0.3629], ["P", 0.6239, 0.3739, 0.3699], ["P", 0.8952, 0.1269, 0.3713], ["P", 0.6199, 0.8752, 0.3676], ["P", 0.886, 0.6346, 0.3705], ["Ga", 0.0001, 0.2504, 0.3262], ["In", 0.2476, 0.9973, 0.3271], ["Ga", 0.9969, 0.7467, 0.3256], ["In", 0.2482, 0.4981, 0.3253], ["Ga", 0.5049, 0.2563, 0.326], ["In", 0.7553, 0.0044, 0.3278], ["Ga", 0.5029, 0.754, 0.3259], ["In", 0.756, 0.5038, 0.3284], ["P", 0.1144, 0.125, 0.2852], ["P", 0.3856, 0.375, 0.2852], ["P", 0.1144, 0.625, 0.2852], ["P", 0.3856, 0.875, 0.2852], ["P", 0.6144, 0.125, 0.2852], ["P", 0.8856, 0.375, 0.2852], ["P", 0.6144, 0.625, 0.2852], ["P", 0.8856, 0.875, 0.2852], ["Ga", 0.0, 0.0, 0.2444], ["In", 0.25, 0.25, 0.2444], ["Ga", 0.0, 0.5, 0.2444], ["In", 0.25, 0.75, 0.2444], ["Ga", 0.5, 0.0, 0.2444], ["In", 0.75, 0.25, 0.2444], ["Ga", 0.5, 0.5, 0.2444], ["In", 0.75, 0.75, 0.2444], ["P", 0.1144, 0.375, 0.2037], ["P", 0.3856, 0.125, 0.2037], ["P", 0.1144, 0.875, 0.2037], ["P", 0.3856, 0.625, 0.2037], ["P", 0.6144, 0.375, 0.2037], ["P", 0.8856, 0.125, 0.2037], ["P", 0.6144, 0.875, 0.2037], ["P", 0.8856, 0.625, 0.2037], ["Ga", 0.0, 0.25, 0.163], ["In", 0.25, 0.0, 0.163], ["Ga", 0.0, 0.75, 0.163], ["In", 0.25, 0.5, 0.163], ["Ga", 0.5, 0.25, 0.163], ["In", 0.75, 0.0, 0.163], ["Ga", 0.5, 0.75, 0.163], ["In", 0.75, 0.5, 0.163], ["P", 0.1144, 0.125, 0.1222], ["P", 0.3856, 0.375, 0.1222], ["P", 0.1144, 0.625, 0.1222], ["P", 0.3856, 0.875, 0.1222], ["P", 0.6144, 0.125, 0.1222], ["P", 0.8856, 0.375, 0.1222], ["P", 0.6144, 0.625, 0.1222], ["P", 0.8856, 0.875, 0.1222], ["Ga", 0.9956, 0.0063, 0.0795], ["In", 0.25, 0.2488, 0.0821], ["Ga", 0.9972, 0.5044, 0.0828], ["In", 0.2581, 0.7457, 0.0797], ["Ga", 0.5001, 0.9988, 0.0819], ["In", 0.744, 0.2549, 0.079], ["Ga", 0.5029, 0.4959, 0.0787], ["In", 0.7435, 0.7579, 0.0827], ["P", 0.115, 0.3795, 0.045], ["P", 0.3742, 0.1135, 0.0432], ["P", 0.1225, 0.8827, 0.0423], ["P", 0.3988, 0.626, 0.0369], ["P", 0.6063, 0.3698, 0.0354], ["P", 0.8734, 0.1258, 0.0362], ["P", 0.6101, 0.8747, 0.0417], ["P", 0.8818, 0.6344, 0.0452], ["Ga", 0.9796, 0.2802, 0.0052], ["In", 0.2656, 0.9771, 0.9939], ["Ga", 0.0172, 0.7444, 0.0071], ["In", 0.243, 0.511, 0.0032], ["Ga", 0.4657, 0.2099, 0.9916], ["In", 0.7156, 0.0063, 0.9942], ["Ga", 0.5166, 0.7568, 0.9876], ["In", 0.7453, 0.5156, 0.0034], ["O", 0.8464, 0.3135, 0.8457], ["O", 0.3033, 0.6341, 0.7959], ["Ti", 0.8238, 0.3813, 0.8949], ["Ti", 0.0934, 0.8641, 0.9186], ["O", 0.4305, 0.7688, 0.5755], ["O", 0.0301, 0.0465, 0.8122], ["O", 0.063, 0.2243, 0.9643], ["O", 0.2156, 0.7101, 0.5397], ["Ti", 0.5692, 0.1629, 0.4764], ["O", 0.5125, 0.8678, 0.8398], ["O", 0.5921, 0.1257, 0.9707], ["O", 0.1868, 0.7399, 0.9271], ["O", 0.3906, 0.9758, 0.4396], ["Ti", 0.6571, 0.4898, 0.6354], ["O", 0.9043, 0.4161, 0.9836], ["O", 0.5647, 0.7018, 0.7888], ["O", 0.9676, 0.4281, 0.908], ["O", 0.8432, 0.5208, 0.8088], ["O", 0.481, 0.5332, 0.7279], ["O", 0.284, 0.4113, 0.6998], ["O", 0.1636, 0.2862, 0.4536], ["Ti", 0.256, 0.9487, 0.4642], ["Ti", 0.309, 0.3769, 0.9264], ["Ti", 0.8511, 0.8031, 0.9286], ["O", 0.7983, 0.935, 0.9475], ["O", 0.3856, 0.0229, 0.7556], ["O", 0.0085, 0.1527, 0.8847], ["O", 0.3693, 0.7546, 0.731], ["O", 0.8056, 0.6264, 0.4551], ["Ti", 0.2595, 0.744, 0.6815], ["Ti", 0.9982, 0.7156, 0.7134], ["Ge", 0.6529, 0.4731, 0.5355], ["O", 0.8612, 0.4078, 0.7386], ["O", 0.3819, 0.4219, 0.4253], ["Ge", 0.5694, 0.6601, 0.4757], ["O", 0.8235, 0.9369, 0.5155], ["O", 0.3783, 0.0101, 0.5881], ["O", 0.9877, 0.1181, 0.495], ["Ti", 0.4275, 0.404, 0.4808], ["Ti", 0.3611, 0.9032, 0.8524], ["Ti", 0.6754, 0.1661, 0.8794], ["O", 0.3586, 0.0576, 0.8364], ["O", 0.1422, 0.0349, 0.4383], ["Ti", 0.9974, 0.5192, 0.9521], ["O", 0.6827, 0.3426, 0.7847], ["O", 0.2299, 0.8019, 0.4546], ["O", 0.5875, 0.2799, 0.8551], ["Ti", 0.3716, 0.0541, 0.5381], ["O", 0.392, 0.3382, 0.9691], ["O", 0.6081, 0.0881, 0.4299], ["Ti", 0.6269, 0.6248, 0.9177], ["Ti", 0.8858, 0.5471, 0.4892], ["O", 0.9514, 0.8723, 0.713], ["Ti", 0.0023, 0.8475, 0.6295], ["O", 0.7864, 0.4249, 0.6601], ["O", 0.3899, 0.9152, 0.9062], ["Ti", 0.1725, 0.5449, 0.8086], ["O", 0.425, 0.6895, 0.4935], ["O", 0.7639, 0.2445, 0.9147], ["O", 0.1728, 0.9087, 0.8692], ["O", 0.0467, 0.1065, 0.7266], ["Ge", 0.3565, 0.7598, 0.5312], ["O", 0.0936, 0.7545, 0.6617], ["O", 0.8861, 0.7028, 0.5235], ["Ge", 0.0687, 0.145, 0.7745], ["O", 0.2428, 0.2439, 0.9067], ["O", 0.4465, 0.243, 0.7872], ["O", 0.3446, 0.7169, 0.8699], ["O", 0.5131, 0.4399, 0.6551], ["O", 0.9928, 0.8269, 0.9622], ["O", 0.7936, 0.4479, 0.5172], ["O", 0.8442, 0.8366, 0.6356], ["O", 0.3387, 0.9104, 0.5162], ["O", 0.9552, 0.8421, 0.891], ["Ti", 0.1316, 0.4545, 0.484], ["O", 0.0884, 0.6082, 0.9902], ["Ti", 0.3895, 0.5635, 0.8555], ["O", 0.6964, 0.8067, 0.5706], ["O", 0.639, 0.6256, 0.5221], ["O", 0.7812, 0.7556, 0.8254], ["O", 0.9602, 0.2441, 0.7908], ["O", 0.5698, 0.8944, 0.96], ["Ti", 0.5451, 0.3444, 0.8101], ["O", 0.7854, 0.0856, 0.8493], ["O", 0.151, 0.0034, 0.9426], ["O", 0.0518, 0.5776, 0.5084], ["Ge", 0.118, 0.2023, 0.4938], ["O", 0.5157, 0.088, 0.522], ["O", 0.6653, 0.4596, 0.5857], ["O", 0.1342, 0.4481, 0.7667], ["O", 0.0642, 0.8772, 0.5046], ["O", 0.6642, 0.6475, 0.6381], ["O", 0.0327, 0.8019, 0.5813], ["O", 0.3774, 0.0873, 0.9588], ["O", 0.6521, 0.6479, 0.9734], ["Ge", 0.9484, 0.9696, 0.4883], ["O", 0.5272, 0.3912, 0.5247], ["O", 0.468, 0.6677, 0.9379], ["O", 0.1526, 0.6322, 0.7164], ["Ti", 0.6932, 0.797, 0.6212], ["Ti", 0.8373, 0.3762, 0.7886], ["Ge", 0.088, 0.8778, 0.8262], ["Ti", 0.0589, 0.7401, 0.5329], ["O", 0.0524, 0.9913, 0.6511], ["O", 0.3521, 0.82, 0.9777], ["Ti", 0.9093, 0.6663, 0.8109], ["O", 0.0886, 0.3342, 0.5183], ["O", 0.9622, 0.6922, 0.7631], ["O", 0.1881, 0.8975, 0.717], ["O", 0.5692, 0.0648, 0.8966], ["O", 0.7136, 0.4897, 0.9098], ["Ti", 0.3063, 0.8858, 0.7533], ["O", 0.8952, 0.6324, 0.9451], ["Ti", 0.7534, 0.793, 0.5222], ["O", 0.4712, 0.492, 0.8095], ["O", 0.2464, 0.4752, 0.8465], ["O", 0.0533, 0.6247, 0.8322], ["O", 0.1899, 0.4636, 0.9466], ["O", 0.4356, 0.2444, 0.4676], ["Ti", 0.4451, 0.6219, 0.7692], ["Ti", 0.346, 0.765, 0.9251], ["O", 0.3388, 0.6195, 0.6643], ["O", 0.4091, 0.469, 0.8963], ["O", 0.6961, 0.2514, 0.4714], ["O", 0.0411, 0.4215, 0.6872], ["O", 0.2872, 0.4618, 0.497], ["O", 0.9648, 0.4457, 0.4541], ["Ge", 0.0582, 0.9756, 0.7007], ["Ge", 0.4999, 0.014, 0.9383], ["O", 0.9097, 0.9308, 0.4407], ["O", 0.5492, 0.5032, 0.4624], ["Ge", 0.4228, 0.879, 0.6113], ["O", 0.3199, 0.849, 0.6476], ["Ge", 0.3503, 0.1266, 0.7918], ["O", 0.2401, 0.1175, 0.5117], ["Ge", 0.4069, 0.4959, 0.6856], ["Ti", 0.1196, 0.1563, 0.9233], ["Ti", 0.6232, 0.7478, 0.8367], ["O", 0.6571, 0.7978, 0.4773], ["Ge", 0.8921, 0.4639, 0.6936], ["O", 0.7108, 0.7469, 0.9008], ["Ge", 0.1532, 0.4738, 0.7176], ["O", 0.5618, 0.8861, 0.6325], ["O", 0.559, 0.625, 0.8645], ["O", 0.2522, 0.8748, 0.8018], ["Ti", 0.9225, 0.159, 0.842], ["O", 0.5703, 0.6717, 0.423], ["O", 0.2128, 0.19, 0.7809], ["O", 0.8929, 0.6192, 0.6921], ["O", 0.1476, 0.5572, 0.4317]]}, "structure_after_r2scan": {"lattice_angstrom": [[11.355, 0.0, 0.0], [0.0, 11.355, 0.0], [0.0, 0.0, 34.839]], "sites_fractional": [["Ga", 0.015, 0.9836, 0.4067], ["In", 0.2803, 0.2787, 0.4066], ["Ga", 0.0115, 0.4993, 0.4067], ["In", 0.2331, 0.6913, 0.4094], ["Ga", 0.4966, 0.0043, 0.3997], ["In", 0.7365, 0.2268, 0.4139], ["Ga", 0.5101, 0.5117, 0.4057], ["In", 0.7471, 0.7581, 0.4198], ["P", 0.1142, 0.3701, 0.3641], ["P", 0.3832, 0.1354, 0.3629], ["P", 0.1203, 0.8541, 0.3669], ["P", 0.3877, 0.626, 0.3632], ["P", 0.6242, 0.3712, 0.3693], ["P", 0.8941, 0.1263, 0.3719], ["P", 0.6206, 0.8715, 0.3676], ["P", 0.8857, 0.634, 0.3708], ["Ga", 0.9996, 0.2489, 0.3262], ["In", 0.2459, 0.9951, 0.3274], ["Ga", 0.9969, 0.7462, 0.3262], ["In", 0.2489, 0.4991, 0.3255], ["Ga", 0.5058, 0.2561, 0.3256], ["In", 0.7544, 0.003, 0.3284], ["Ga", 0.5026, 0.7532, 0.326], ["In", 0.7557, 0.5042, 0.3287], ["P", 0.1144, 0.125, 0.2852], ["P", 0.3856, 0.375, 0.2852], ["P", 0.1144, 0.625, 0.2852], ["P", 0.3856, 0.875, 0.2852], ["P", 0.6144, 0.125, 0.2852], ["P", 0.8856, 0.375, 0.2852], ["P", 0.6144, 0.625, 0.2852], ["P", 0.8856, 0.875, 0.2852], ["Ga", 0.0, 0.0, 0.2444], ["In", 0.25, 0.25, 0.2444], ["Ga", 0.0, 0.5, 0.2444], ["In", 0.25, 0.75, 0.2444], ["Ga", 0.5, 0.0, 0.2444], ["In", 0.75, 0.25, 0.2444], ["Ga", 0.5, 0.5, 0.2444], ["In", 0.75, 0.75, 0.2444], ["P", 0.1144, 0.375, 0.2037], ["P", 0.3856, 0.125, 0.2037], ["P", 0.1144, 0.875, 0.2037], ["P", 0.3856, 0.625, 0.2037], ["P", 0.6144, 0.375, 0.2037], ["P", 0.8856, 0.125, 0.2037], ["P", 0.6144, 0.875, 0.2037], ["P", 0.8856, 0.625, 0.2037], ["Ga", 0.0, 0.25, 0.163], ["In", 0.25, 0.0, 0.163], ["Ga", 0.0, 0.75, 0.163], ["In", 0.25, 0.5, 0.163], ["Ga", 0.5, 0.25, 0.163], ["In", 0.75, 0.0, 0.163], ["Ga", 0.5, 0.75, 0.163], ["In", 0.75, 0.5, 0.163], ["P", 0.1144, 0.125, 0.1222], ["P", 0.3856, 0.375, 0.1222], ["P", 0.1144, 0.625, 0.1222], ["P", 0.3856, 0.875, 0.1222], ["P", 0.6144, 0.125, 0.1222], ["P", 0.8856, 0.375, 0.1222], ["P", 0.6144, 0.625, 0.1222], ["P", 0.8856, 0.875, 0.1222], ["Ga", 0.9958, 0.005, 0.0796], ["In", 0.2518, 0.2471, 0.0822], ["Ga", 0.9976, 0.5033, 0.0828], ["In", 0.2576, 0.7459, 0.0794], ["Ga", 0.5014, 0.9968, 0.0819], ["In", 0.7447, 0.2533, 0.0788], ["Ga", 0.5039, 0.4944, 0.0788], ["In", 0.7439, 0.757, 0.0829], ["P", 0.1143, 0.3758, 0.045], ["P", 0.3723, 0.1073, 0.0433], ["P", 0.1192, 0.8803, 0.0414], ["P", 0.3974, 0.6231, 0.0364], ["P", 0.6047, 0.3665, 0.0352], ["P", 0.8724, 0.1216, 0.0358], ["P", 0.6099, 0.8727, 0.0411], ["P", 0.88, 0.6316, 0.0449], ["Ga", 0.979, 0.2763, 0.0052], ["In", 0.2616, 0.9724, 0.9926], ["Ga", 0.0142, 0.74, 0.006], ["In", 0.2399, 0.5067, 0.0028], ["Ga", 0.4611, 0.1988, 0.9908], ["In", 0.7165, 0.002, 0.9924], ["Ga", 0.514, 0.7511, 0.9877], ["In", 0.7445, 0.5112, 0.0029], ["O", 0.8459, 0.3056, 0.8456], ["O", 0.3081, 0.626, 0.7882], ["Ti", 0.8201, 0.3729, 0.8949], ["Ti", 0.0899, 0.8558, 0.9171], ["O", 0.4246, 0.7562, 0.5727], ["O", 0.0286, 0.0423, 0.8111], ["O", 0.0616, 0.2157, 0.9646], ["O", 0.211, 0.6993, 0.5363], ["Ti", 0.5639, 0.1585, 0.4746], ["O", 0.5046, 0.8525, 0.8377], ["O", 0.5886, 0.1176, 0.9694], ["O", 0.183, 0.7326, 0.9269], ["O", 0.3862, 0.976, 0.4369], ["Ti", 0.6486, 0.4767, 0.635], ["O", 0.9026, 0.4113, 0.9836], ["O", 0.568, 0.6851, 0.7882], ["O", 0.963, 0.4212, 0.9078], ["O", 0.8439, 0.5132, 0.8116], ["O", 0.4752, 0.5259, 0.7251], ["O", 0.2755, 0.4052, 0.6986], ["O", 0.1546, 0.2749, 0.4488], ["Ti", 0.2577, 0.9478, 0.4638], ["Ti", 0.3014, 0.3655, 0.928], ["Ti", 0.8484, 0.7974, 0.9276], ["O", 0.7949, 0.9326, 0.9446], ["O", 0.3768, 0.0102, 0.7531], ["O", 0.0039, 0.1438, 0.8846], ["O", 0.3544, 0.7581, 0.7208], ["O", 0.8085, 0.6226, 0.4558], ["Ti", 0.2515, 0.7355, 0.6784], ["Ti", 0.9865, 0.7088, 0.711], ["Ge", 0.6466, 0.4631, 0.5349], ["O", 0.854, 0.4102, 0.7395], ["O", 0.3787, 0.4232, 0.4238], ["Ge", 0.5666, 0.6514, 0.4738], ["O", 0.8123, 0.9175, 0.5154], ["O", 0.3757, 0.9985, 0.5852], ["O", 0.9736, 0.0983, 0.4937], ["Ti", 0.4223, 0.3983, 0.4792], ["Ti", 0.3534, 0.8905, 0.8511], ["Ti", 0.6786, 0.1517, 0.8801], ["O", 0.3499, 0.0438, 0.8341], ["O", 0.1303, 0.0386, 0.4415], ["Ti", 0.9941, 0.5135, 0.9518], ["O", 0.6828, 0.3295, 0.7854], ["O", 0.2243, 0.8029, 0.4543], ["O", 0.5898, 0.2671, 0.8564], ["Ti", 0.3677, 0.0443, 0.5359], ["O", 0.381, 0.3281, 0.9713], ["O", 0.6069, 0.0866, 0.4281], ["Ti", 0.6254, 0.6179, 0.9178], ["Ti", 0.8823, 0.5346, 0.4894], ["O", 0.9376, 0.8651, 0.7117], ["Ti", 0.9914, 0.8409, 0.6282], ["O", 0.7762, 0.4112, 0.6606], ["O", 0.3858, 0.9057, 0.9045], ["Ti", 0.176, 0.5431, 0.8052], ["O", 0.4193, 0.6766, 0.4902], ["O", 0.7646, 0.2338, 0.9151], ["O", 0.1697, 0.895, 0.8676], ["O", 0.032, 0.1017, 0.7255], ["Ge", 0.3519, 0.7477, 0.5283], ["O", 0.0791, 0.7499, 0.6607], ["O", 0.8792, 0.6842, 0.5255], ["Ge", 0.0644, 0.1397, 0.7729], ["O", 0.2379, 0.236, 0.9058], ["O", 0.4487, 0.2241, 0.7868], ["O", 0.3383, 0.7035, 0.8697], ["O", 0.5028, 0.4286, 0.6532], ["O", 0.9883, 0.8225, 0.9612], ["O", 0.7863, 0.4358, 0.5163], ["O", 0.8335, 0.8274, 0.6354], ["O", 0.3436, 0.8993, 0.5133], ["O", 0.9518, 0.8311, 0.8895], ["Ti", 0.1222, 0.4296, 0.4845], ["O", 0.0856, 0.6038, 0.9895], ["Ti", 0.3898, 0.5524, 0.8589], ["O", 0.687, 0.7892, 0.5715], ["O", 0.6324, 0.6153, 0.5212], ["O", 0.7791, 0.7492, 0.8242], ["O", 0.958, 0.2403, 0.7899], ["O", 0.5669, 0.8841, 0.9584], ["Ti", 0.5468, 0.3236, 0.8109], ["O", 0.7852, 0.0767, 0.848], ["O", 0.1485, 0.9956, 0.9407], ["O", 0.0442, 0.5551, 0.5101], ["Ge", 0.1099, 0.1716, 0.4847], ["O", 0.5097, 0.083, 0.5198], ["O", 0.6593, 0.4491, 0.5848], ["O", 0.1297, 0.4426, 0.7655], ["O", 0.049, 0.8546, 0.5035], ["O", 0.6562, 0.6335, 0.639], ["O", 0.0264, 0.7894, 0.5806], ["O", 0.3751, 0.079, 0.9571], ["O", 0.6497, 0.6431, 0.9729], ["Ge", 0.9354, 0.9495, 0.488], ["O", 0.5199, 0.384, 0.5233], ["O", 0.4649, 0.6601, 0.9371], ["O", 0.1408, 0.6251, 0.7139], ["Ti", 0.6837, 0.7835, 0.6221], ["Ti", 0.837, 0.3703, 0.7892], ["Ge", 0.0843, 0.8686, 0.824], ["Ti", 0.0513, 0.7219, 0.5331], ["O", 0.0384, 0.9855, 0.6497], ["O", 0.349, 0.8151, 0.977], ["Ti", 0.907, 0.6601, 0.8097], ["O", 0.0832, 0.3016, 0.5135], ["O", 0.9476, 0.6798, 0.7607], ["O", 0.1716, 0.8949, 0.7162], ["O", 0.5695, 0.0497, 0.8953], ["O", 0.7091, 0.4804, 0.9102], ["Ti", 0.2943, 0.8751, 0.7499], ["O", 0.8911, 0.6261, 0.9445], ["Ti", 0.7451, 0.7723, 0.5235], ["O", 0.4725, 0.4721, 0.8112], ["O", 0.2505, 0.4725, 0.8431], ["O", 0.0588, 0.6262, 0.828], ["O", 0.1829, 0.4555, 0.9465], ["O", 0.4307, 0.2405, 0.464], ["Ti", 0.4554, 0.5878, 0.7722], ["Ti", 0.3429, 0.7578, 0.9254], ["O", 0.3281, 0.6086, 0.6605], ["O", 0.4047, 0.4564, 0.8988], ["O", 0.6893, 0.2487, 0.4713], ["O", 0.0315, 0.4102, 0.687], ["O", 0.2789, 0.4437, 0.4959], ["O", 0.9592, 0.4334, 0.453], ["Ge", 0.0425, 0.9707, 0.6995], ["Ge", 0.498, 0.0046, 0.9373], ["O", 0.9014, 0.9132, 0.4392], ["O", 0.5485, 0.4952, 0.461], ["Ge", 0.414, 0.8657, 0.6089], ["O", 0.3025, 0.8399, 0.6422], ["Ge", 0.3452, 0.1132, 0.7895], ["O", 0.2359, 0.0954, 0.5058], ["Ge", 0.3974, 0.4892, 0.6832], ["Ti", 0.1151, 0.1486, 0.923], ["Ti", 0.6206, 0.7378, 0.8356], ["O", 0.6523, 0.7885, 0.4774], ["Ge", 0.8833, 0.4554, 0.6929], ["O", 0.7096, 0.7375, 0.8997], ["Ge", 0.1445, 0.4673, 0.7162], ["O", 0.5501, 0.8714, 0.632], ["O", 0.5561, 0.6154, 0.8641], ["O", 0.2426, 0.8604, 0.7996], ["Ti", 0.9214, 0.1524, 0.8412], ["O", 0.5768, 0.6645, 0.4213], ["O", 0.2105, 0.1818, 0.7778], ["O", 0.8849, 0.6102, 0.6888], ["O", 0.1421, 0.5529, 0.4325]]}, "definitions": "The barrier for holes is the channel's valence edge less the insulator's, and that for electrons is the insulator's conduction edge less the channel's. By our own rule, the glass's valence edge passes over one filled level for every 20 anions, which in oxides usually puts it 0.2 to 0.7 eV under the highest, and with nitrogen can put it further. Its conduction edge passes over up to as many empty levels that are spread over fewer than ten atoms.", "run_times": ["r²SCAN and HSE06 on the channel's crystal in our DFT code (8 atoms): 85 s on 16 vCPUs (Intel Xeon).", "melt, quench and vibrations of the glass with PET-MAD, 6 runs (108 atoms): 2,069 to 2,757 s each on 4 vCPUs (AMD EPYC).", "r²SCAN relaxation of the glass in our DFT code, 6 runs (108 atoms): 284 to 808 s each on 16 vCPUs (AMD EPYC, Intel Xeon).", "levels of the glass in our DFT code, once with HSE06 and twice with dielectric-dependent PBE0, 6 runs (108 atoms): 368 to 1,168 s each on 16 vCPUs (AMD EPYC, Intel Xeon).", "melt and quench of the insulator on the channel with PET-MAD, 10 runs (238 atoms): 1,126 to 1,318 s each on 16 vCPUs (AMD EPYC).", "r²SCAN relaxation of the stack in our DFT code, 10 runs (238 atoms): 188 to 605 s each on 16 vCPUs (AMD EPYC, Intel Xeon)."]}